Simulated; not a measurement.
{"formula": "Fe3Cr2V(PO4)6", "space_group": "P1", "property": "magnetic ground state among collinear orders", "method": {"name": "r²SCAN+U (U = 2.5 eV on Fe, 1 eV on Cr and 1 eV on V)", "program": "dft", "known_error": "On oxides and halides with a U in our tests, it told rightly whether a magnet has a net moment or is an antiferromagnet in 158 of 184, missed measured ordered moments by 0.3 μB on average, and gave an order to 10 of 11 that really have none. Its competing phases and elements may have used any of our builds. Put on one zero, their energies agreed within 0.13 meV per atom in nine of ten, but about one magnetic run in fifty ended in another state."}, "notes": ["The moments are spins alone, and a site's is that within a sphere whose radius is about 0.4 of its atom's shortest bond.", "A label such as Fe1 counts that element's sites, in the structure's order.", "In our tests on oxides, the gap in r²SCAN with a U missed measured ones by 0.5 eV on average, and was about as often too wide as too narrow.", "With a U, an order of the d orbitals can distort a crystal far more than it really does."], "caution": "Some of these results are doubtful; see the notes after them.", "values": {"magnetic_order": "ferrimagnetic", "kind_of_order_is_decided_in_this_method": true, "net_moment_μB_per_formula_unit": 3.0, "magnetisation_T": 0.083, "site_moments_μB": {"Fe1": -3.97, "Fe2": 3.97, "Fe3": 3.96, "Cr1": -2.52, "Cr2": 2.5, "V": -1.47, "O4": 0.09, "O24": 0.09, "O9": 0.09, "O7": 0.05, "O11": 0.06, "O3": 0.06, "O20": -0.08, "O5": -0.09, "O1": -0.08, "O8": 0.09, "O13": 0.09, "O17": 0.09, "O18": -0.05, "O22": -0.05, "O2": -0.04, "O6": 0.05, "O14": 0.05, "O10": 0.05}, "list_of_orders": [{"order": "the ground state's order (spins opposed in all of the Cr2–V pairs at 2.89 Å, all of the Cr1–Fe2 pairs at 2.93 Å, all of the Cr1–Fe3 pairs at 2.95 Å and all of the Fe1–Fe2 pairs at 4.15 Å)", "energy_meV_per_magnetic_atom": -17.8}, {"order": "spins opposed in all of the Cr2–V pairs at 2.89 Å, none of the Cr1–Fe2 pairs at 2.93 Å, none of the Cr1–Fe3 pairs at 2.95 Å and all of the Fe1–Fe2 pairs at 4.15 Å", "energy_meV_per_magnetic_atom": -16.3}, {"order": "spins opposed in all of the Cr2–V pairs at 2.89 Å, all of the Cr1–Fe2 pairs at 2.93 Å, none of the Cr1–Fe3 pairs at 2.95 Å and none of the Fe1–Fe2 pairs at 4.15 Å", "energy_meV_per_magnetic_atom": -15.2}, {"order": "Cr and V opposed to Fe (spins opposed in none of the Cr2–V pairs at 2.89 Å, all of the Cr1–Fe2 pairs at 2.93 Å, all of the Cr1–Fe3 pairs at 2.95 Å and none of the Fe1–Fe2 pairs at 4.15 Å)", "energy_meV_per_magnetic_atom": -8.3}, {"order": "Fe and Cr opposed to V (spins opposed in all of the Cr2–V pairs at 2.89 Å, none of the Cr1–Fe2 pairs at 2.93 Å, none of the Cr1–Fe3 pairs at 2.95 Å and none of the Fe1–Fe2 pairs at 4.15 Å)", "energy_meV_per_magnetic_atom": -7.6}, {"order": "Cr opposed to Fe and V (spins opposed in all of the Cr2–V pairs at 2.89 Å, all of the Cr1–Fe2 pairs at 2.93 Å, all of the Cr1–Fe3 pairs at 2.95 Å and none of the Fe1–Fe2 pairs at 4.15 Å)", "energy_meV_per_magnetic_atom": -6.6}, {"order": "parallel spins", "energy_meV_per_magnetic_atom": 0}]}, "structure": {"cell": {"a": 8.287, "b": 8.296, "c": 8.31, "alpha": 61.94, "beta": 62.08, "gamma": 62.04}, "sites": [["Fe", "1a", 0, 0, 0], ["Fe", "1a", 0.2074, 0.2087, 0.2071], ["Fe", "1a", 0.5009, 0.5008, 0.4999], ["Cr", "1a", 0.3533, 0.3544, 0.3531], ["Cr", "1a", 0.8538, 0.8542, 0.8552], ["V", "1a", 0.7093, 0.7133, 0.7129], ["P", "1a", 0.1046, 0.402, 0.8027], ["P", "1a", 0.3046, 0.9029, 0.6038], ["P", "1a", 0.4023, 0.805, 0.1058], ["P", "1a", 0.604, 0.3058, 0.9025], ["P", "1a", 0.8036, 0.105, 0.4015], ["P", "1a", 0.9026, 0.6041, 0.3048], ["O", "1a", 0.0279, 0.2484, 0.846], ["O", "1a", 0.1003, 0.917, 0.7577], ["O", "1a", 0.108, 0.4501, 0.2891], ["O", "1a", 0.1789, 0.3578, 0.9585], ["O", "1a", 0.2481, 0.85, 0.0288], ["O", "1a", 0.2578, 0.4169, 0.5991], ["O", "1a", 0.2919, 0.1072, 0.45], ["O", "1a", 0.3467, 0.748, 0.5296], ["O", "1a", 0.3592, 0.9596, 0.1808], ["O", "1a", 0.4159, 0.6004, 0.2584], ["O", "1a", 0.4502, 0.2913, 0.1068], ["O", "1a", 0.4598, 0.8575, 0.6802], ["O", "1a", 0.5288, 0.3484, 0.7479], ["O", "1a", 0.5995, 0.2582, 0.4164], ["O", "1a", 0.6072, 0.7916, 0.9527], ["O", "1a", 0.6771, 0.4624, 0.8593], ["O", "1a", 0.7485, 0.5289, 0.3447], ["O", "1a", 0.7579, 0.101, 0.9165], ["O", "1a", 0.7892, 0.9502, 0.6066], ["O", "1a", 0.8476, 0.0298, 0.2471], ["O", "1a", 0.8577, 0.6776, 0.4598], ["O", "1a", 0.9174, 0.7582, 0.0994], ["O", "1a", 0.9501, 0.6069, 0.7901], ["O", "1a", 0.9595, 0.1779, 0.3603]], "relaxed_in": "r²SCAN+U (U = 2.5 eV on Fe, 1 eV on Cr and 1 eV on V)", "starting_structure": "a calculated one from the Materials Project"}, "ground_state": {"method": "r²SCAN+U", "program": "dft", "energy_above_hull_meV_per_atom": 46}, "notes_on_the_results": {"notes": ["By their coarse meshes of k-points, the list's energies can be several meV off.", "The crystal's structure is within 0.1 Å of space group R3.", "The crystal's relaxation began in space group R3 with 36 atoms in the primitive cell, and didn't keep that symmetry.", "Spins are opposed in all of the Cr2–V pairs at 2.85 Å and in all of the Cr2–Fe1 pairs at 2.91 Å.", "This is the lowest state found from 50 collinear starts. The list's distances and energies, per Fe or Cr or V atom, are from rougher runs with fewer k-points, on the structure relaxed from parallel spins. With the two compared states relaxed and with the full k-points, this state lies 19.0 meV per Fe or Cr or V atom below parallel spins. The list leaves out further states, from −14.8 up.", "The electrons with a U may settle in several states, and this is the lowest that a search found in this cell. The orbitals with a U have less symmetry than the starting structure, and the atoms were free to follow. A run that starts from free atoms' orbitals, with high parallel spins, ends instead in a metal. That lies 6 meV per atom above the lowest state that a search of the orbitals finds, with both on a starting guess that a learned potential had relaxed and DFT hadn't."]}}